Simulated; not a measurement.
{"material": "amorphous Be₀.₉Ti₀.₁O₀.₉₄N₀.₁ on GaN", "family": "amorphous insulators on GaN and silicon carbide", "design": {"channel": "GaN", "host": "Be", "guest": "Ti", "share": 0.1, "nitrogen": 0.1}, "what": "one periodic stack of amorphous Be₀.₉Ti₀.₁O₀.₉₄N₀.₁ and GaN(0001), with two interfaces", "formula": "Be63Ga120Ti7H18N128O74", "method": "Quenched from the melt with the learned potential PET-MAD, and partly relaxed in r²SCAN with the channel's inner planes held. The barriers use this stack's line-up, HSE06 edges for the channel, and dielectric-dependent PBE0 edges for the vibrating glass. The channel is two mirrored halves, whose backs are capped with hydrogen and face each other across a gap.", "check_against_measurements": {"summary": "Barriers for holes were compared with 18 photoemission values from three groups, mostly of simple oxides on GaN. A change of insulator within one group's values was 0.63 eV off, against 1.03 eV for predicting no change, but among the metal oxides alone it was hardly better than predicting no change. Barriers for electrons failed the same check (1.6 eV off, no better than no change), and oxynitrides, the interface's own dipole and the other properties are unchecked.", "properties": {"barrier for holes": {"bar": "missed, with an error in a change of 0.63 eV, where 0.5 was allowed and predicting no change gives 1.03", "least_change_taken_as_resolved": "0.65 eV"}}, "failed": {"barrier for electrons": "an error in a change of 1.63 eV, against a bar of 0.50 and 1.60 for predicting no change"}}, "known_limit": "Against 12 measured cases on GaN and SiC, ten of this method's conduction edges were within about 0.8 eV, as often high as low. MgO's was about 3 eV too low, and that of an oxide of Al and Ti 1.5 eV too high. So a change in the barrier for electrons between insulators was no better than predicting none.", "caveats": ["By our own rule, a cell is partly crystallised if its cations' strongest Bragg peak is over half a perfect crystal's. Glassy ones have 0.15 to 0.4 of it, and some lie between.", "The hybrid's gaps of these glasses can miss those of real films by about 2 eV either way. Silica's is 9.9 eV against a measured 8.9 (Afanas'ev and Stesmans, 2000), and MgO's barriers on GaN are 2.3 eV for holes and 0.1 for electrons, against a measured 1.2 and 2.8 (Supardan and colleagues, 2019)."], "quench_ps": 14.4, "partly_crystallised": false, "strongest_bragg_peak_of_the_cations": 0.135, "barriers_ev": {"electrons": 1.981, "holes": 0.982}, "r2scan_gap_at_one_k_point_ev": 1.926, "largest_force_left_ev_angstrom": 0.111, "structure_from_learned_potential": {"lattice_angstrom": [[9.567, 5.524, 0.0], [-9.567, 5.524, 0.0], [0.0, 0.0, 44.361]], "sites_fractional": [["Ga", 0.0067, 0.5072, 0.6293], ["Ga", 0.1704, 0.8361, 0.6323], ["Ga", 0.9989, 0.0023, 0.63], ["Ga", 0.1683, 0.3315, 0.631], ["Ga", 0.3402, 0.6733, 0.6342], ["Ga", 0.323, 0.159, 0.6347], ["Ga", 0.4951, 0.4999, 0.6324], ["Ga", 0.6639, 0.8327, 0.6299], ["Ga", 0.5049, 0.0042, 0.6349], ["Ga", 0.6681, 0.3393, 0.6335], ["Ga", 0.8342, 0.6679, 0.6308], ["Ga", 0.837, 0.1756, 0.6342], ["N", 0.1753, 0.6734, 0.6176], ["N", 0.3379, 0.0023, 0.6189], ["N", 0.1652, 0.1641, 0.6161], ["N", 0.3313, 0.5042, 0.6177], ["N", 0.5018, 0.8386, 0.6176], ["N", 0.4938, 0.3297, 0.6202], ["N", 0.6652, 0.6642, 0.6172], ["N", 0.8309, 0.0048, 0.6184], ["N", 0.6683, 0.1722, 0.6196], ["N", 0.8352, 0.5028, 0.6173], ["N", 0.0015, 0.8346, 0.618], ["N", 0.0034, 0.3364, 0.6175], ["Ga", 0.169, 0.6681, 0.5738], ["Ga", 0.3347, 0.0009, 0.5747], ["Ga", 0.1674, 0.1666, 0.5731], ["Ga", 0.3329, 0.5012, 0.574], ["Ga", 0.4993, 0.834, 0.5739], ["Ga", 0.4985, 0.3322, 0.575], ["Ga", 0.666, 0.6657, 0.5735], ["Ga", 0.8329, 0.0014, 0.5739], ["Ga", 0.6665, 0.1669, 0.5749], ["Ga", 0.833, 0.4999, 0.5735], ["Ga", 0.0007, 0.8334, 0.5737], ["Ga", 0.0004, 0.333, 0.5738], ["N", 0.0, 0.5, 0.5595], ["N", 0.1667, 0.8333, 0.5595], ["N", 0.0, 0.0, 0.5595], ["N", 0.1667, 0.3333, 0.5595], ["N", 0.3333, 0.6667, 0.5595], ["N", 0.3333, 0.1667, 0.5595], ["N", 0.5, 0.5, 0.5595], ["N", 0.6667, 0.8333, 0.5595], ["N", 0.5, 0.0, 0.5595], ["N", 0.6667, 0.3333, 0.5595], ["N", 0.8333, 0.6667, 0.5595], ["N", 0.8333, 0.1667, 0.5595], ["Ga", 0.0, 0.5, 0.5154], ["Ga", 0.1667, 0.8333, 0.5154], ["Ga", 0.0, 0.0, 0.5154], ["Ga", 0.1667, 0.3333, 0.5154], ["Ga", 0.3333, 0.6667, 0.5154], ["Ga", 0.3333, 0.1667, 0.5154], ["Ga", 0.5, 0.5, 0.5154], ["Ga", 0.6667, 0.8333, 0.5154], ["Ga", 0.5, 0.0, 0.5154], ["Ga", 0.6667, 0.3333, 0.5154], ["Ga", 0.8333, 0.6667, 0.5154], ["Ga", 0.8333, 0.1667, 0.5154], ["N", 0.1667, 0.6667, 0.501], ["N", 0.3333, 1.0, 0.501], ["N", 0.1667, 0.1667, 0.501], ["N", 0.3333, 0.5, 0.501], ["N", 0.5, 0.8333, 0.501], ["N", 0.5, 0.3333, 0.501], ["N", 0.6667, 0.6667, 0.501], ["N", 0.8333, 1.0, 0.501], ["N", 0.6667, 0.1667, 0.501], ["N", 0.8333, 0.5, 0.501], ["N", 0.0, 0.8333, 0.501], ["N", 1.0, 0.3333, 0.501], ["Ga", 0.1667, 0.6667, 0.4568], ["Ga", 0.3333, 1.0, 0.4568], ["Ga", 0.1667, 0.1667, 0.4568], ["Ga", 0.3333, 0.5, 0.4568], ["Ga", 0.5, 0.8333, 0.4568], ["Ga", 0.5, 0.3333, 0.4568], ["Ga", 0.6667, 0.6667, 0.4568], ["Ga", 0.8333, 1.0, 0.4568], ["Ga", 0.6667, 0.1667, 0.4568], ["Ga", 0.8333, 0.5, 0.4568], ["Ga", 0.0, 0.8333, 0.4568], ["Ga", 1.0, 0.3333, 0.4568], ["N", 0.0, 0.5, 0.4424], ["N", 0.1667, 0.8333, 0.4424], ["N", 0.0, 0.0, 0.4424], ["N", 0.1667, 0.3333, 0.4424], ["N", 0.3333, 0.6667, 0.4424], ["N", 0.3333, 0.1667, 0.4424], ["N", 0.5, 0.5, 0.4424], ["N", 0.6667, 0.8333, 0.4424], ["N", 0.5, 0.0, 0.4424], ["N", 0.6667, 0.3333, 0.4424], ["N", 0.8333, 0.6667, 0.4424], ["N", 0.8333, 0.1667, 0.4424], ["Ga", 0.0, 0.5, 0.3983], ["Ga", 0.1667, 0.8333, 0.3983], ["Ga", 0.0, 0.0, 0.3983], ["Ga", 0.1667, 0.3333, 0.3983], ["Ga", 0.3333, 0.6667, 0.3983], ["Ga", 0.3333, 0.1667, 0.3983], ["Ga", 0.5, 0.5, 0.3983], ["Ga", 0.6667, 0.8333, 0.3983], ["Ga", 0.5, 0.0, 0.3983], ["Ga", 0.6667, 0.3333, 0.3983], ["Ga", 0.8333, 0.6667, 0.3983], ["Ga", 0.8333, 0.1667, 0.3983], ["N", 0.1667, 0.6667, 0.3839], ["N", 0.3333, 1.0, 0.3839], ["N", 0.1667, 0.1667, 0.3839], ["N", 0.3333, 0.5, 0.3839], ["N", 0.5, 0.8333, 0.3839], ["N", 0.5, 0.3333, 0.3839], ["N", 0.6667, 0.6667, 0.3839], ["N", 0.8333, 1.0, 0.3839], ["N", 0.6667, 0.1667, 0.3839], ["N", 0.8333, 0.5, 0.3839], ["N", 0.0, 0.8333, 0.3839], ["N", 1.0, 0.3333, 0.3839], ["H", 0.3333, 1.0, 0.3609], ["H", 0.1667, 0.1667, 0.3609], ["H", 0.3333, 0.5, 0.3609], ["H", 0.5, 0.8333, 0.3609], ["H", 0.6667, 0.6667, 0.3609], ["H", 0.6667, 0.1667, 0.3609], ["H", 0.8333, 0.5, 0.3609], ["H", 0.0, 0.8333, 0.3609], ["H", 1.0, 0.3333, 0.3609], ["Ga", 0.9976, 0.4954, 0.0072], ["Ga", 0.1729, 0.8311, 0.0006], ["Ga", 0.0025, 1.0, 0.9994], ["Ga", 0.1636, 0.3269, 0.9973], ["Ga", 0.325, 0.6538, 0.9985], ["Ga", 0.3325, 0.1621, 0.0029], ["Ga", 0.497, 0.4906, 0.0001], ["Ga", 0.6574, 0.8237, 0.9995], ["Ga", 0.5021, 0.9971, 0.9968], ["Ga", 0.6618, 0.3263, 0.0011], ["Ga", 0.8327, 0.6741, 0.9992], ["Ga", 0.8331, 0.1692, 0.9994], ["N", 0.1643, 0.6624, 0.0152], ["N", 0.3375, 0.996, 0.0149], ["N", 0.1649, 0.1645, 0.0149], ["N", 0.3306, 0.4925, 0.0137], ["N", 0.4909, 0.8252, 0.0133], ["N", 0.4991, 0.3286, 0.0164], ["N", 0.6623, 0.661, 0.0148], ["N", 0.8298, 0.9964, 0.0116], ["N", 0.666, 0.162, 0.0153], ["N", 0.8308, 0.5015, 0.0121], ["N", 0.0048, 0.8334, 0.0138], ["N", 0.0, 0.3305, 0.0155], ["Ga", 0.1685, 0.6679, 0.0595], ["Ga", 0.3351, 0.9997, 0.0586], ["Ga", 0.1665, 0.167, 0.0586], ["Ga", 0.333, 0.4989, 0.0578], ["Ga", 0.4985, 0.8327, 0.0576], ["Ga", 0.4997, 0.3332, 0.0594], ["Ga", 0.6654, 0.6658, 0.0585], ["Ga", 0.8327, 0.9993, 0.0575], ["Ga", 0.6659, 0.1651, 0.0585], ["Ga", 0.8313, 0.5004, 0.0588], ["Ga", 0.0012, 0.8338, 0.0582], ["Ga", 0.0005, 0.3312, 0.0594], ["N", 0.0, 0.5, 0.073], ["N", 0.1667, 0.8333, 0.073], ["N", 0.0, 0.0, 0.073], ["N", 0.1667, 0.3333, 0.073], ["N", 0.3333, 0.6667, 0.073], ["N", 0.3333, 0.1667, 0.073], ["N", 0.5, 0.5, 0.073], ["N", 0.6667, 0.8333, 0.073], ["N", 0.5, 0.0, 0.073], ["N", 0.6667, 0.3333, 0.073], ["N", 0.8333, 0.6667, 0.073], ["N", 0.8333, 0.1667, 0.073], ["Ga", 0.0, 0.5, 0.1171], ["Ga", 0.1667, 0.8333, 0.1171], ["Ga", 0.0, 0.0, 0.1171], ["Ga", 0.1667, 0.3333, 0.1171], ["Ga", 0.3333, 0.6667, 0.1171], ["Ga", 0.3333, 0.1667, 0.1171], ["Ga", 0.5, 0.5, 0.1171], ["Ga", 0.6667, 0.8333, 0.1171], ["Ga", 0.5, 0.0, 0.1171], ["Ga", 0.6667, 0.3333, 0.1171], ["Ga", 0.8333, 0.6667, 0.1171], ["Ga", 0.8333, 0.1667, 0.1171], ["N", 0.1667, 0.6667, 0.1315], ["N", 0.3333, 1.0, 0.1315], ["N", 0.1667, 0.1667, 0.1315], ["N", 0.3333, 0.5, 0.1315], ["N", 0.5, 0.8333, 0.1315], ["N", 0.5, 0.3333, 0.1315], ["N", 0.6667, 0.6667, 0.1315], ["N", 0.8333, 1.0, 0.1315], ["N", 0.6667, 0.1667, 0.1315], ["N", 0.8333, 0.5, 0.1315], ["N", 0.0, 0.8333, 0.1315], ["N", 1.0, 0.3333, 0.1315], ["Ga", 0.1667, 0.6667, 0.1756], ["Ga", 0.3333, 1.0, 0.1756], ["Ga", 0.1667, 0.1667, 0.1756], ["Ga", 0.3333, 0.5, 0.1756], ["Ga", 0.5, 0.8333, 0.1756], ["Ga", 0.5, 0.3333, 0.1756], ["Ga", 0.6667, 0.6667, 0.1756], ["Ga", 0.8333, 1.0, 0.1756], ["Ga", 0.6667, 0.1667, 0.1756], ["Ga", 0.8333, 0.5, 0.1756], ["Ga", 0.0, 0.8333, 0.1756], ["Ga", 1.0, 0.3333, 0.1756], ["N", 0.0, 0.5, 0.1901], ["N", 0.1667, 0.8333, 0.1901], ["N", 0.0, 0.0, 0.1901], ["N", 0.1667, 0.3333, 0.1901], ["N", 0.3333, 0.6667, 0.1901], ["N", 0.3333, 0.1667, 0.1901], ["N", 0.5, 0.5, 0.1901], ["N", 0.6667, 0.8333, 0.1901], ["N", 0.5, 0.0, 0.1901], ["N", 0.6667, 0.3333, 0.1901], ["N", 0.8333, 0.6667, 0.1901], ["N", 0.8333, 0.1667, 0.1901], ["Ga", 0.0, 0.5, 0.2342], ["Ga", 0.1667, 0.8333, 0.2342], ["Ga", 0.0, 0.0, 0.2342], ["Ga", 0.1667, 0.3333, 0.2342], ["Ga", 0.3333, 0.6667, 0.2342], ["Ga", 0.3333, 0.1667, 0.2342], ["Ga", 0.5, 0.5, 0.2342], ["Ga", 0.6667, 0.8333, 0.2342], ["Ga", 0.5, 0.0, 0.2342], ["Ga", 0.6667, 0.3333, 0.2342], ["Ga", 0.8333, 0.6667, 0.2342], ["Ga", 0.8333, 0.1667, 0.2342], ["N", 0.1667, 0.6667, 0.2486], ["N", 0.3333, 1.0, 0.2486], ["N", 0.1667, 0.1667, 0.2486], ["N", 0.3333, 0.5, 0.2486], ["N", 0.5, 0.8333, 0.2486], ["N", 0.5, 0.3333, 0.2486], ["N", 0.6667, 0.6667, 0.2486], ["N", 0.8333, 1.0, 0.2486], ["N", 0.6667, 0.1667, 0.2486], ["N", 0.8333, 0.5, 0.2486], ["N", 0.0, 0.8333, 0.2486], ["N", 1.0, 0.3333, 0.2486], ["H", 0.3333, 1.0, 0.2716], ["H", 0.1667, 0.1667, 0.2716], ["H", 0.3333, 0.5, 0.2716], ["H", 0.5, 0.8333, 0.2716], ["H", 0.6667, 0.6667, 0.2716], ["H", 0.6667, 0.1667, 0.2716], ["H", 0.8333, 0.5, 0.2716], ["H", 0.0, 0.8333, 0.2716], ["H", 1.0, 0.3333, 0.2716], ["Be", 0.169, 0.2884, 0.7347], ["Be", 0.4092, 0.2789, 0.7922], ["O", 0.5707, 0.0644, 0.7814], ["Be", 0.5094, 0.6439, 0.8453], ["O", 0.3366, 0.5696, 0.769], ["Be", 0.9343, 0.8657, 0.8892], ["O", 0.5504, 0.731, 0.8769], ["O", 0.5189, 0.3557, 0.8196], ["O", 0.2317, 0.9621, 0.7269], ["Be", 0.7044, 0.7196, 0.7983], ["O", 0.2545, 0.0994, 0.674], ["Be", 0.4357, 0.8479, 0.6922], ["O", 0.6901, 0.2585, 0.828], ["N", 0.7056, 0.3798, 0.7738], ["Be", 0.0094, 0.283, 0.8901], ["Be", 0.7601, 0.5913, 0.8931], ["O", 0.8195, 0.7327, 0.8732], ["Be", 0.2564, 0.6064, 0.8385], ["O", 0.5075, 0.3307, 0.914], ["Be", 0.9428, 0.3882, 0.6855], ["Be", 0.1382, 0.1869, 0.7927], ["Be", 0.4099, 0.6977, 0.8926], ["O", 0.6162, 0.8444, 0.7655], ["N", 0.1372, 0.6586, 0.7236], ["N", 0.1338, 0.3141, 0.9557], ["O", 0.4199, 0.457, 0.8569], ["Be", 0.031, 0.6335, 0.8353], ["Ti", 0.2141, 0.9938, 0.9375], ["O", 0.2103, 0.8348, 0.959], ["O", 0.6051, 0.7724, 0.9587], ["O", 0.9801, 0.0142, 0.8712], ["Be", 0.5706, 0.2283, 0.756], ["Be", 0.6994, 0.1679, 0.7996], ["O", 0.9214, 0.3652, 0.7195], ["O", 0.6748, 0.4633, 0.8692], ["O", 0.9799, 0.001, 0.6723], ["O", 0.4114, 0.668, 0.824], ["O", 0.8631, 0.2343, 0.6739], ["Be", 0.0979, 0.1672, 0.9375], ["N", 0.1999, 0.1404, 0.9115], ["Be", 0.2556, 0.0683, 0.7539], ["Ti", 0.1531, 0.4515, 0.7835], ["O", 0.7931, 0.8453, 0.7265], ["Ti", 0.25, 0.8133, 0.744], ["Be", 0.6438, 0.7327, 0.7455], ["N", 0.3527, 0.018, 0.9103], ["O", 0.9769, 0.5172, 0.8609], ["O", 0.345, 0.154, 0.9615], ["O", 0.2627, 0.5832, 0.8756], ["O", 0.2626, 0.6054, 0.9586], ["Be", 0.9385, 0.1748, 0.7821], ["Be", 0.4104, 0.6999, 0.7904], ["O", 0.0314, 0.0118, 0.9572], ["Be", 0.0204, 0.0643, 0.7485], ["O", 0.7396, 0.3026, 0.8975], ["O", 0.9614, 0.1631, 0.9157], ["O", 0.0257, 0.5312, 0.6707], ["O", 0.1074, 0.1428, 0.7201], ["Be", 0.1157, 0.6729, 0.6885], ["Be", 0.3871, 0.5515, 0.7375], ["Be", 0.0102, 0.6947, 0.9154], ["Be", 0.9784, 0.2822, 0.9406], ["O", 0.3657, 0.811, 0.7807], ["Be", 0.7366, 0.5357, 0.6891], ["O", 0.3446, 0.9876, 0.8191], ["O", 0.6894, 0.3901, 0.6736], ["O", 0.4451, 0.896, 0.7272], ["Be", 0.1347, 0.1405, 0.6855], ["Be", 0.575, 0.0552, 0.7116], ["O", 0.1867, 0.6988, 0.8288], ["O", 0.2841, 0.2794, 0.8055], ["O", 0.096, 0.9562, 0.8292], ["Be", 0.8131, 0.7141, 0.8378], ["Be", 0.7487, 0.9684, 0.7448], ["Be", 0.9211, 0.8683, 0.94], ["Be", 0.4405, 0.9553, 0.9264], ["Be", 0.1406, 0.1531, 0.8769], ["Be", 0.9672, 0.0001, 0.833], ["O", 0.4151, 0.7998, 0.92], ["Be", 0.1119, 0.5555, 0.8897], ["O", 0.1447, 0.8138, 0.7799], ["Be", 0.6389, 0.3623, 0.8954], ["O", 0.2876, 0.1672, 0.8551], ["O", 0.4665, 0.5122, 0.673], ["Be", 0.6837, 0.7445, 0.8923], ["Be", 0.4359, 0.068, 0.7918], ["Be", 0.6737, 0.1736, 0.953], ["O", 0.9269, 0.6783, 0.822], ["O", 0.8142, 0.8824, 0.9132], ["Be", 0.2527, 0.4671, 0.9423], ["Be", 0.7008, 0.5117, 0.7561], ["O", 0.6916, 0.6446, 0.7683], ["Ti", 0.825, 0.8435, 0.6884], ["Be", 0.8933, 0.0282, 0.8988], ["O", 0.8481, 0.8517, 0.8139], ["O", 0.6435, 0.6139, 0.9149], ["Be", 0.2682, 0.8257, 0.8069], ["N", 0.5537, 0.0051, 0.9547], ["Be", 0.5748, 0.48, 0.8447], ["Ti", 0.0163, 0.8472, 0.7974], ["Be", 0.4961, 0.2992, 0.9511], ["Be", 0.8291, 0.202, 0.7092], ["Be", 0.8762, 0.4302, 0.9126], ["Ti", 0.8207, 0.3398, 0.8582], ["O", 0.1355, 0.6745, 0.912], ["O", 0.0061, 0.4049, 0.9108], ["O", 0.1732, 0.8228, 0.6742], ["O", 0.1902, 0.2977, 0.6705], ["Be", 0.6492, 0.3393, 0.7071], ["O", 0.7199, 0.0597, 0.721], ["Be", 0.5178, 0.9114, 0.7638], ["Be", 0.4907, 0.4817, 0.9248], ["O", 0.6578, 0.8032, 0.6718], ["Be", 0.5391, 0.8538, 0.9449], ["O", 0.5898, 0.1999, 0.7219], ["O", 0.3847, 0.705, 0.6758], ["O", 0.3541, 0.4857, 0.9153], ["O", 0.825, 0.7386, 0.961], ["Be", 0.2448, 0.7169, 0.9379], ["N", 0.4083, 0.1689, 0.7694], ["O", 0.1127, 0.0371, 0.7722], ["O", 0.0117, 0.491, 0.7709], ["O", 0.502, 0.4482, 0.9601], ["O", 0.8261, 0.6805, 0.674], ["O", 0.6957, 0.4883, 0.7214], ["O", 0.5215, 0.6575, 0.7223], ["O", 0.6291, 0.2858, 0.9605], ["O", 0.8856, 0.045, 0.7621], ["Be", 0.3213, 0.4089, 0.6876], ["O", 0.5085, 0.9927, 0.6764], ["O", 0.0141, 0.1472, 0.818], ["N", 0.1037, 0.2837, 0.7677], ["O", 0.8636, 0.5627, 0.914], ["Be", 0.5066, 0.664, 0.6874], ["O", 0.644, 0.6336, 0.8291], ["O", 0.8477, 0.2409, 0.7888], ["Be", 0.2987, 0.4504, 0.8802], ["Be", 0.3597, 0.3213, 0.8359], ["O", 0.8358, 0.2295, 0.9595], ["O", 0.1415, 0.4367, 0.8243], ["Be", 0.2283, 0.9668, 0.6917], ["Be", 0.6841, 0.6988, 0.9452], ["O", 0.023, 0.8443, 0.9159], ["Be", 0.0221, 0.5066, 0.7361], ["Be", 0.8529, 0.3735, 0.7748], ["Ti", 0.3595, 0.1737, 0.8941], ["O", 0.2934, 0.4156, 0.721], ["Be", 0.0587, 0.2846, 0.8396], ["Be", 0.2549, 0.0388, 0.8336], ["O", 0.1474, 0.3005, 0.8724], ["Be", 0.6462, 0.3488, 0.8072], ["O", 0.9106, 0.2439, 0.8599]]}, "structure_after_r2scan": {"lattice_angstrom": [[9.567, 5.524, 0.0], [-9.567, 5.524, 0.0], [0.0, 0.0, 44.361]], "sites_fractional": [["Ga", 0.0053, 0.5062, 0.6298], ["Ga", 0.169, 0.835, 0.6326], ["Ga", 0.9971, 0.0009, 0.6303], ["Ga", 0.167, 0.3305, 0.631], ["Ga", 0.3388, 0.6725, 0.6342], ["Ga", 0.3209, 0.1573, 0.635], ["Ga", 0.4934, 0.4988, 0.6326], ["Ga", 0.6625, 0.8319, 0.6301], ["Ga", 0.5036, 0.0033, 0.635], ["Ga", 0.6659, 0.3382, 0.6337], ["Ga", 0.8324, 0.6669, 0.6312], ["Ga", 0.8355, 0.175, 0.6342], ["N", 0.1736, 0.6724, 0.6177], ["N", 0.3362, 0.001, 0.619], ["N", 0.1634, 0.1628, 0.6163], ["N", 0.33, 0.5033, 0.6177], ["N", 0.5007, 0.8378, 0.6176], ["N", 0.4919, 0.3287, 0.6202], ["N", 0.664, 0.6636, 0.6174], ["N", 0.8295, 0.0038, 0.6184], ["N", 0.6671, 0.1716, 0.6196], ["N", 0.8341, 0.5022, 0.6176], ["N", 0.0001, 0.8336, 0.6182], ["N", 0.0022, 0.3359, 0.6176], ["Ga", 0.1689, 0.6681, 0.574], ["Ga", 0.3345, 0.0008, 0.5749], ["Ga", 0.1672, 0.1664, 0.5733], ["Ga", 0.3328, 0.5011, 0.5741], ["Ga", 0.4993, 0.8341, 0.5741], ["Ga", 0.4981, 0.332, 0.5752], ["Ga", 0.666, 0.6656, 0.5736], ["Ga", 0.8327, 0.0013, 0.5741], ["Ga", 0.6664, 0.167, 0.575], ["Ga", 0.8329, 0.4999, 0.5738], ["Ga", 0.0005, 0.8333, 0.5739], ["Ga", 0.0003, 0.3331, 0.5739], ["N", 0.0, 0.5, 0.5595], ["N", 0.1667, 0.8333, 0.5595], ["N", 0.0, 0.0, 0.5595], ["N", 0.1667, 0.3333, 0.5595], ["N", 0.3333, 0.6667, 0.5595], ["N", 0.3333, 0.1667, 0.5595], ["N", 0.5, 0.5, 0.5595], ["N", 0.6667, 0.8333, 0.5595], ["N", 0.5, 0.0, 0.5595], ["N", 0.6667, 0.3333, 0.5595], ["N", 0.8333, 0.6667, 0.5595], ["N", 0.8333, 0.1667, 0.5595], ["Ga", 0.0, 0.5, 0.5154], ["Ga", 0.1667, 0.8333, 0.5154], ["Ga", 0.0, 0.0, 0.5154], ["Ga", 0.1667, 0.3333, 0.5154], ["Ga", 0.3333, 0.6667, 0.5154], ["Ga", 0.3333, 0.1667, 0.5154], ["Ga", 0.5, 0.5, 0.5154], ["Ga", 0.6667, 0.8333, 0.5154], ["Ga", 0.5, 0.0, 0.5154], ["Ga", 0.6667, 0.3333, 0.5154], ["Ga", 0.8333, 0.6667, 0.5154], ["Ga", 0.8333, 0.1667, 0.5154], ["N", 0.1667, 0.6667, 0.501], ["N", 0.3333, 1.0, 0.501], ["N", 0.1667, 0.1667, 0.501], ["N", 0.3333, 0.5, 0.501], ["N", 0.5, 0.8333, 0.501], ["N", 0.5, 0.3333, 0.501], ["N", 0.6667, 0.6667, 0.501], ["N", 0.8333, 1.0, 0.501], ["N", 0.6667, 0.1667, 0.501], ["N", 0.8333, 0.5, 0.501], ["N", 0.0, 0.8333, 0.501], ["N", 1.0, 0.3333, 0.501], ["Ga", 0.1667, 0.6667, 0.4568], ["Ga", 0.3333, 1.0, 0.4568], ["Ga", 0.1667, 0.1667, 0.4568], ["Ga", 0.3333, 0.5, 0.4568], ["Ga", 0.5, 0.8333, 0.4568], ["Ga", 0.5, 0.3333, 0.4568], ["Ga", 0.6667, 0.6667, 0.4568], ["Ga", 0.8333, 1.0, 0.4568], ["Ga", 0.6667, 0.1667, 0.4568], ["Ga", 0.8333, 0.5, 0.4568], ["Ga", 0.0, 0.8333, 0.4568], ["Ga", 1.0, 0.3333, 0.4568], ["N", 0.0, 0.5, 0.4424], ["N", 0.1667, 0.8333, 0.4424], ["N", 0.0, 0.0, 0.4424], ["N", 0.1667, 0.3333, 0.4424], ["N", 0.3333, 0.6667, 0.4424], ["N", 0.3333, 0.1667, 0.4424], ["N", 0.5, 0.5, 0.4424], ["N", 0.6667, 0.8333, 0.4424], ["N", 0.5, 0.0, 0.4424], ["N", 0.6667, 0.3333, 0.4424], ["N", 0.8333, 0.6667, 0.4424], ["N", 0.8333, 0.1667, 0.4424], ["Ga", 0.0, 0.5, 0.3983], ["Ga", 0.1667, 0.8333, 0.3983], ["Ga", 0.0, 0.0, 0.3983], ["Ga", 0.1667, 0.3333, 0.3983], ["Ga", 0.3333, 0.6667, 0.3983], ["Ga", 0.3333, 0.1667, 0.3983], ["Ga", 0.5, 0.5, 0.3983], ["Ga", 0.6667, 0.8333, 0.3983], ["Ga", 0.5, 0.0, 0.3983], ["Ga", 0.6667, 0.3333, 0.3983], ["Ga", 0.8333, 0.6667, 0.3983], ["Ga", 0.8333, 0.1667, 0.3983], ["N", 0.1667, 0.6667, 0.3839], ["N", 0.3333, 1.0, 0.3839], ["N", 0.1667, 0.1667, 0.3839], ["N", 0.3333, 0.5, 0.3839], ["N", 0.5, 0.8333, 0.3839], ["N", 0.5, 0.3333, 0.3839], ["N", 0.6667, 0.6667, 0.3839], ["N", 0.8333, 1.0, 0.3839], ["N", 0.6667, 0.1667, 0.3839], ["N", 0.8333, 0.5, 0.3839], ["N", 0.0, 0.8333, 0.3839], ["N", 1.0, 0.3333, 0.3839], ["H", 0.3333, 1.0, 0.3609], ["H", 0.1667, 0.1667, 0.3609], ["H", 0.3333, 0.5, 0.3609], ["H", 0.5, 0.8333, 0.3609], ["H", 0.6667, 0.6667, 0.3609], ["H", 0.6667, 0.1667, 0.3609], ["H", 0.8333, 0.5, 0.3609], ["H", 0.0, 0.8333, 0.3609], ["H", 1.0, 0.3333, 0.3609], ["Ga", 0.9998, 0.4976, 0.0067], ["Ga", 0.1758, 0.8335, 0.0002], ["Ga", 0.0058, 0.0025, 0.9994], ["Ga", 0.166, 0.3294, 0.9974], ["Ga", 0.3275, 0.6563, 0.9984], ["Ga", 0.3355, 0.1647, 0.0028], ["Ga", 0.5001, 0.4936, 0.9999], ["Ga", 0.6605, 0.8269, 0.9993], ["Ga", 0.5052, 0.0006, 0.9965], ["Ga", 0.6646, 0.3297, 0.0011], ["Ga", 0.8349, 0.6775, 0.9991], ["Ga", 0.8361, 0.1724, 0.9995], ["N", 0.1666, 0.6646, 0.0151], ["N", 0.3398, 0.9982, 0.0149], ["N", 0.1681, 0.1668, 0.015], ["N", 0.3336, 0.4955, 0.0137], ["N", 0.4938, 0.8281, 0.0131], ["N", 0.5017, 0.3313, 0.0164], ["N", 0.6647, 0.664, 0.0147], ["N", 0.8331, 0.9991, 0.0117], ["N", 0.6686, 0.165, 0.0152], ["N", 0.8335, 0.5047, 0.0123], ["N", 0.0077, 0.8358, 0.0138], ["N", 0.0023, 0.3331, 0.0157], ["Ga", 0.1686, 0.6682, 0.0593], ["Ga", 0.3354, 1.0, 0.0584], ["Ga", 0.1668, 0.1672, 0.0585], ["Ga", 0.3333, 0.4992, 0.0576], ["Ga", 0.4987, 0.8331, 0.0574], ["Ga", 0.4999, 0.3334, 0.0593], ["Ga", 0.6655, 0.666, 0.0583], ["Ga", 0.833, 0.9997, 0.0574], ["Ga", 0.666, 0.1652, 0.0584], ["Ga", 0.8316, 0.5008, 0.0586], ["Ga", 0.0015, 0.8341, 0.058], ["Ga", 0.0006, 0.3315, 0.0594], ["N", 0.0, 0.5, 0.073], ["N", 0.1667, 0.8333, 0.073], ["N", 0.0, 0.0, 0.073], ["N", 0.1667, 0.3333, 0.073], ["N", 0.3333, 0.6667, 0.073], ["N", 0.3333, 0.1667, 0.073], ["N", 0.5, 0.5, 0.073], ["N", 0.6667, 0.8333, 0.073], ["N", 0.5, 0.0, 0.073], ["N", 0.6667, 0.3333, 0.073], ["N", 0.8333, 0.6667, 0.073], ["N", 0.8333, 0.1667, 0.073], ["Ga", 0.0, 0.5, 0.1171], ["Ga", 0.1667, 0.8333, 0.1171], ["Ga", 0.0, 0.0, 0.1171], ["Ga", 0.1667, 0.3333, 0.1171], ["Ga", 0.3333, 0.6667, 0.1171], ["Ga", 0.3333, 0.1667, 0.1171], ["Ga", 0.5, 0.5, 0.1171], ["Ga", 0.6667, 0.8333, 0.1171], ["Ga", 0.5, 0.0, 0.1171], ["Ga", 0.6667, 0.3333, 0.1171], ["Ga", 0.8333, 0.6667, 0.1171], ["Ga", 0.8333, 0.1667, 0.1171], ["N", 0.1667, 0.6667, 0.1315], ["N", 0.3333, 1.0, 0.1315], ["N", 0.1667, 0.1667, 0.1315], ["N", 0.3333, 0.5, 0.1315], ["N", 0.5, 0.8333, 0.1315], ["N", 0.5, 0.3333, 0.1315], ["N", 0.6667, 0.6667, 0.1315], ["N", 0.8333, 1.0, 0.1315], ["N", 0.6667, 0.1667, 0.1315], ["N", 0.8333, 0.5, 0.1315], ["N", 0.0, 0.8333, 0.1315], ["N", 1.0, 0.3333, 0.1315], ["Ga", 0.1667, 0.6667, 0.1756], ["Ga", 0.3333, 1.0, 0.1756], ["Ga", 0.1667, 0.1667, 0.1756], ["Ga", 0.3333, 0.5, 0.1756], ["Ga", 0.5, 0.8333, 0.1756], ["Ga", 0.5, 0.3333, 0.1756], ["Ga", 0.6667, 0.6667, 0.1756], ["Ga", 0.8333, 1.0, 0.1756], ["Ga", 0.6667, 0.1667, 0.1756], ["Ga", 0.8333, 0.5, 0.1756], ["Ga", 0.0, 0.8333, 0.1756], ["Ga", 1.0, 0.3333, 0.1756], ["N", 0.0, 0.5, 0.1901], ["N", 0.1667, 0.8333, 0.1901], ["N", 0.0, 0.0, 0.1901], ["N", 0.1667, 0.3333, 0.1901], ["N", 0.3333, 0.6667, 0.1901], ["N", 0.3333, 0.1667, 0.1901], ["N", 0.5, 0.5, 0.1901], ["N", 0.6667, 0.8333, 0.1901], ["N", 0.5, 0.0, 0.1901], ["N", 0.6667, 0.3333, 0.1901], ["N", 0.8333, 0.6667, 0.1901], ["N", 0.8333, 0.1667, 0.1901], ["Ga", 0.0, 0.5, 0.2342], ["Ga", 0.1667, 0.8333, 0.2342], ["Ga", 0.0, 0.0, 0.2342], ["Ga", 0.1667, 0.3333, 0.2342], ["Ga", 0.3333, 0.6667, 0.2342], ["Ga", 0.3333, 0.1667, 0.2342], ["Ga", 0.5, 0.5, 0.2342], ["Ga", 0.6667, 0.8333, 0.2342], ["Ga", 0.5, 0.0, 0.2342], ["Ga", 0.6667, 0.3333, 0.2342], ["Ga", 0.8333, 0.6667, 0.2342], ["Ga", 0.8333, 0.1667, 0.2342], ["N", 0.1667, 0.6667, 0.2486], ["N", 0.3333, 1.0, 0.2486], ["N", 0.1667, 0.1667, 0.2486], ["N", 0.3333, 0.5, 0.2486], ["N", 0.5, 0.8333, 0.2486], ["N", 0.5, 0.3333, 0.2486], ["N", 0.6667, 0.6667, 0.2486], ["N", 0.8333, 1.0, 0.2486], ["N", 0.6667, 0.1667, 0.2486], ["N", 0.8333, 0.5, 0.2486], ["N", 0.0, 0.8333, 0.2486], ["N", 1.0, 0.3333, 0.2486], ["H", 0.3333, 1.0, 0.2716], ["H", 0.1667, 0.1667, 0.2716], ["H", 0.3333, 0.5, 0.2716], ["H", 0.5, 0.8333, 0.2716], ["H", 0.6667, 0.6667, 0.2716], ["H", 0.6667, 0.1667, 0.2716], ["H", 0.8333, 0.5, 0.2716], ["H", 0.0, 0.8333, 0.2716], ["H", 1.0, 0.3333, 0.2716], ["Be", 0.1645, 0.2885, 0.7348], ["Be", 0.4092, 0.2762, 0.7928], ["O", 0.5708, 0.0597, 0.7826], ["Be", 0.5109, 0.6455, 0.8448], ["O", 0.3353, 0.5683, 0.7689], ["Be", 0.938, 0.8674, 0.8894], ["O", 0.554, 0.7347, 0.8762], ["O", 0.5199, 0.3556, 0.8202], ["O", 0.2283, 0.9597, 0.7273], ["Be", 0.7044, 0.7189, 0.7985], ["O", 0.2506, 0.0973, 0.6743], ["Be", 0.4341, 0.8474, 0.6922], ["O", 0.6879, 0.2558, 0.8289], ["N", 0.7051, 0.3773, 0.7745], ["Be", 0.012, 0.2833, 0.8907], ["Be", 0.7639, 0.5943, 0.8933], ["O", 0.8215, 0.7359, 0.8734], ["Be", 0.2583, 0.6066, 0.8385], ["O", 0.5136, 0.334, 0.9141], ["Be", 0.948, 0.3855, 0.686], ["Be", 0.1393, 0.1865, 0.7933], ["Be", 0.415, 0.7054, 0.8919], ["O", 0.6112, 0.8389, 0.7663], ["N", 0.1367, 0.6553, 0.724], ["N", 0.1376, 0.3185, 0.956], ["O", 0.421, 0.4572, 0.8572], ["Be", 0.0306, 0.6316, 0.8355], ["Ti", 0.2207, 0.9998, 0.9373], ["O", 0.2155, 0.8385, 0.9586], ["O", 0.6128, 0.7831, 0.9584], ["O", 0.9816, 0.0149, 0.8723], ["Be", 0.5697, 0.2303, 0.7561], ["Be", 0.6979, 0.1661, 0.8003], ["O", 0.926, 0.3612, 0.72], ["O", 0.678, 0.4664, 0.8695], ["O", 0.9763, 0.9982, 0.6725], ["O", 0.4122, 0.6681, 0.8236], ["O", 0.8617, 0.2325, 0.674], ["Be", 0.1034, 0.172, 0.9381], ["N", 0.2048, 0.1456, 0.912], ["Be", 0.2549, 0.0661, 0.7547], ["Ti", 0.1537, 0.4513, 0.7842], ["O", 0.7893, 0.8425, 0.727], ["Ti", 0.2487, 0.8112, 0.7442], ["Be", 0.6403, 0.7286, 0.7459], ["N", 0.3573, 0.0237, 0.9097], ["O", 0.9771, 0.5144, 0.8608], ["O", 0.3513, 0.1574, 0.9616], ["O", 0.2673, 0.5866, 0.8757], ["O", 0.2682, 0.6111, 0.9584], ["Be", 0.9367, 0.1733, 0.783], ["Be", 0.4139, 0.7008, 0.7898], ["O", 0.0404, 0.0164, 0.9575], ["Be", 0.0195, 0.0668, 0.7495], ["O", 0.7444, 0.3054, 0.8979], ["O", 0.9651, 0.1645, 0.9165], ["O", 0.0265, 0.529, 0.6711], ["O", 0.1005, 0.1424, 0.7203], ["Be", 0.1168, 0.6713, 0.6887], ["Be", 0.3844, 0.5493, 0.7376], ["Be", 0.0155, 0.6987, 0.9152], ["Be", 0.9827, 0.2857, 0.9409], ["O", 0.3632, 0.8094, 0.7807], ["Be", 0.7357, 0.5346, 0.6896], ["O", 0.3435, 0.9846, 0.8196], ["O", 0.6849, 0.3893, 0.6736], ["O", 0.4431, 0.8954, 0.7271], ["Be", 0.1307, 0.1392, 0.6859], ["Be", 0.5736, 0.0537, 0.7121], ["O", 0.1861, 0.6966, 0.8288], ["O", 0.2854, 0.28, 0.8058], ["O", 0.0971, 0.9567, 0.83], ["Be", 0.8142, 0.7144, 0.838], ["Be", 0.7474, 0.9663, 0.7456], ["Be", 0.9333, 0.8732, 0.9406], ["Be", 0.4455, 0.9616, 0.9261], ["Be", 0.142, 0.1538, 0.8773], ["Be", 0.9693, 0.0004, 0.8337], ["O", 0.4213, 0.8073, 0.9195], ["Be", 0.1177, 0.5574, 0.89], ["O", 0.142, 0.8121, 0.78], ["Be", 0.6453, 0.3667, 0.8958], ["O", 0.2884, 0.1674, 0.8554], ["O", 0.463, 0.5107, 0.673], ["Be", 0.6844, 0.7432, 0.8912], ["Be", 0.4359, 0.0645, 0.7923], ["Be", 0.6791, 0.1802, 0.9529], ["O", 0.9281, 0.6785, 0.8226], ["O", 0.8168, 0.8822, 0.9148], ["Be", 0.2578, 0.4714, 0.9425], ["Be", 0.701, 0.5099, 0.7567], ["O", 0.6903, 0.6425, 0.7686], ["Ti", 0.8217, 0.8419, 0.6889], ["Be", 0.8949, 0.0284, 0.9001], ["O", 0.8491, 0.8519, 0.8143], ["O", 0.6481, 0.6198, 0.9152], ["Be", 0.2684, 0.8242, 0.8072], ["N", 0.558, 0.0118, 0.9544], ["Be", 0.5763, 0.4806, 0.8451], ["Ti", 0.0169, 0.8475, 0.798], ["Be", 0.5005, 0.3033, 0.951], ["Be", 0.8287, 0.1995, 0.7095], ["Be", 0.8817, 0.4337, 0.9121], ["Ti", 0.8226, 0.3364, 0.8582], ["O", 0.1397, 0.6771, 0.9119], ["O", 0.0109, 0.4073, 0.9109], ["O", 0.1735, 0.8216, 0.6745], ["O", 0.1867, 0.2964, 0.6706], ["Be", 0.647, 0.3385, 0.7073], ["O", 0.7188, 0.057, 0.7213], ["Be", 0.5166, 0.9107, 0.7647], ["Be", 0.4969, 0.4905, 0.9258], ["O", 0.6559, 0.8021, 0.672], ["Be", 0.5442, 0.8615, 0.9446], ["O", 0.5888, 0.1993, 0.7221], ["O", 0.3826, 0.7043, 0.6758], ["O", 0.358, 0.488, 0.9156], ["O", 0.8323, 0.746, 0.961], ["Be", 0.2491, 0.722, 0.9378], ["N", 0.4081, 0.1655, 0.7699], ["O", 0.1129, 0.0382, 0.7726], ["O", 0.0108, 0.4888, 0.7714], ["O", 0.5005, 0.4471, 0.9603], ["O", 0.8232, 0.6793, 0.6743], ["O", 0.6969, 0.4873, 0.7218], ["O", 0.5191, 0.6554, 0.7223], ["O", 0.6349, 0.2924, 0.9605], ["O", 0.883, 0.0427, 0.7632], ["Be", 0.3182, 0.4071, 0.6876], ["O", 0.5081, 0.9919, 0.6764], ["O", 0.0163, 0.1471, 0.8189], ["N", 0.1017, 0.2825, 0.7683], ["O", 0.8688, 0.5665, 0.914], ["Be", 0.5031, 0.6619, 0.6875], ["O", 0.6453, 0.6341, 0.8294], ["O", 0.8474, 0.2403, 0.7903], ["Be", 0.3026, 0.4529, 0.8807], ["Be", 0.3616, 0.3219, 0.8361], ["O", 0.8407, 0.2349, 0.9598], ["O", 0.1422, 0.4351, 0.8251], ["Be", 0.2266, 0.9657, 0.6922], ["Be", 0.7035, 0.7285, 0.9423], ["O", 0.0289, 0.8479, 0.9157], ["Be", 0.0212, 0.5028, 0.7368], ["Be", 0.8524, 0.3722, 0.776], ["Ti", 0.3642, 0.1812, 0.8941], ["O", 0.2901, 0.4139, 0.7209], ["Be", 0.0613, 0.2836, 0.8402], ["Be", 0.2561, 0.0376, 0.8343], ["O", 0.15, 0.3016, 0.873], ["Be", 0.646, 0.3477, 0.808], ["O", 0.9111, 0.2398, 0.8609]]}, "definitions": "The barrier for holes is the channel's valence edge less the insulator's, and that for electrons is the insulator's conduction edge less the channel's. By our own rule, the glass's valence edge passes over one filled level for every 20 anions, which in oxides usually puts it 0.2 to 0.7 eV under the highest, and with nitrogen can put it further. Its conduction edge passes over up to as many empty levels that are spread over fewer than ten atoms.", "run_times": ["r²SCAN and HSE06 on the channel's crystal (4 atoms): 11 s on 16 vCPUs (Intel Xeon).", "melt, quench and vibrations of the glass with PET-MAD, 6 runs (145 atoms): 2,854 to 3,184 s each on 4 vCPUs (AMD EPYC).", "r²SCAN relaxation of the glass in the DFT code, 6 runs (145 atoms): 162 to 1,066 s each on 16 vCPUs (Intel Xeon).", "levels of the glass in the DFT code, once with HSE06 and twice with dielectric-dependent PBE0, 6 runs (145 atoms): 240 to 420 s each on 16 vCPUs (Intel Xeon).", "melt and quench of the insulator on the channel with PET-MAD, 10 runs (320 atoms): 1,504 to 1,924 s each on 16 vCPUs (AMD EPYC).", "r²SCAN relaxation of the stack in the DFT code, 10 runs (410 atoms): 298 to 1,055 s each on 16 vCPUs (Intel Xeon)."]}